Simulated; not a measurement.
{"formula": "PtCu6Au3", "space_group": "P2_1/m", "property": "electric field gradients and quadrupole couplings", "method": {"name": "r²SCAN", "program": "dft", "known_error": "These runs use's own PAW data, which differ from the ground state's."}, "notes": ["The gradients are for atoms at rest. Vzz is the tensor's principal value of largest size. A coupling is the size of eQVzz/h, for the isotope's tabulated quadrupole moment Q (Stone, IAEA, INDC(NDS)-0833, 2021). A site's number counts its element's sites in the structure's order.", "Spin–orbit coupling is left out, which can move the gradients at and beside Pt and Au. In our tests it moved some heavy elements' by next to nothing, and Bi's in Bi₂Se₃ by over half.", "We haven't compared a gradient at Pt with measurement, so the known error doesn't cover it."], "caution": "Some of these results are doubtful; see the notes after them.", "values": {"sites": {"Pt": {"Vzz_1e21_V_per_m2": -1.88, "asymmetry": 0.71}, "Cu1": {"Vzz_1e21_V_per_m2": 0.94, "asymmetry": 0.16, "isotope": "63Cu", "quadrupole_coupling_size_MHz": 5.01, "highest_NQR_line_MHz": 2.52}, "Cu2": {"Vzz_1e21_V_per_m2": -1.06, "asymmetry": 0.26, "isotope": "63Cu", "quadrupole_coupling_size_MHz": 5.62, "highest_NQR_line_MHz": 2.84}, "Cu3": {"Vzz_1e21_V_per_m2": -1.0, "asymmetry": 0.35, "isotope": "63Cu", "quadrupole_coupling_size_MHz": 5.35, "highest_NQR_line_MHz": 2.73}, "Cu4": {"Vzz_1e21_V_per_m2": -1.19, "asymmetry": 0.37, "isotope": "63Cu", "quadrupole_coupling_size_MHz": 6.31, "highest_NQR_line_MHz": 3.23}, "Cu5": {"Vzz_1e21_V_per_m2": 1.43, "asymmetry": 0.08, "isotope": "63Cu", "quadrupole_coupling_size_MHz": 7.59, "highest_NQR_line_MHz": 3.8}, "Cu6": {"Vzz_1e21_V_per_m2": 1.35, "asymmetry": 0.39, "isotope": "63Cu", "quadrupole_coupling_size_MHz": 7.19, "highest_NQR_line_MHz": 3.69}, "Au1": {"Vzz_1e21_V_per_m2": -9.7, "asymmetry": 0.08, "Vzz_axis": "along its bonds to Cu and Pt", "isotope": "197Au", "quadrupole_coupling_size_MHz": 128, "highest_NQR_line_MHz": 64.2}, "Au2": {"Vzz_1e21_V_per_m2": -6.77, "asymmetry": 0.06, "Vzz_axis": "along its bonds to Au and Cu", "isotope": "197Au", "quadrupole_coupling_size_MHz": 89.6, "highest_NQR_line_MHz": 44.8}, "Au3": {"Vzz_1e21_V_per_m2": -9.99, "asymmetry": 0.29, "Vzz_axis": "along its bonds to Au and Pt", "isotope": "197Au", "quadrupole_coupling_size_MHz": 132, "highest_NQR_line_MHz": 66.9}}}, "structure": {"cell": {"a": 7.141, "b": 4.41, "c": 9.395, "beta": 111.55}, "sites": [["Pt", "2e", 0.1131, 0.25, 0.0741], ["Cu", "2e", 0.1161, 0.25, 0.5742], ["Cu", "2e", 0.3113, 0.25, 0.3686], ["Cu", "2e", 0.5019, 0.25, 0.1794], ["Cu", "2e", 0.5106, 0.25, 0.6727], ["Cu", "2e", 0.7146, 0.25, 0.964], ["Cu", "2e", 0.9011, 0.25, 0.7761], ["Au", "2e", 0.3273, 0.25, 0.877], ["Au", "2e", 0.7044, 0.25, 0.4791], ["Au", "2e", 0.9157, 0.25, 0.2781]], "relaxed_in": "r²SCAN", "starting_structure": "a calculated one from the Alexandria database"}, "ground_state": {"method": "r²SCAN", "program": "dft", "energy_above_hull_meV_per_atom": 27, "magnetic_order": "none"}, "notes_on_the_results": {"notes": ["At Au2, a coarser mesh of k-points changes the gradient by 8%.", "By Löwdin's projections in the DFT code, Au1's d orbitals hold 9.75 electrons, and dxy + dx²−y² − (dxz + dyz)/2 − dz² is +0.02, with z along the axis of Vzz; Au2's d orbitals hold 9.75 electrons, and dxy + dx²−y² − (dxz + dyz)/2 − dz² is +0.02, with z along the axis of Vzz; Au3's d orbitals hold 9.75 electrons, and dxy + dx²−y² − (dxz + dyz)/2 − dz² is +0.02, with z along the axis of Vzz. These counts move charge from anions to cations, so they compare only between sites with like neighbours, and to about 0.03 electron. A positive imbalance makes Vzz more positive, but uneven p orbitals, which aren't counted, often outweigh it.", "The gradient at Pt is what is left of large parts that cancel.", "The gradient at Au1, Au2 and Au3 is less sure than the known error says. Those of linear gold(I) were 11 to 38% too small, and those of square-planar gold(III) up to 1.9 mm/s off, most of all where the measured one is near zero.", "At Pt, Cu1, Cu2, Cu3, Cu4, Cu5 and Cu6, a coarser mesh of k-points may change the gradient by up to a quarter, or by 0.04 × 10²¹ V/m² where it is small."]}, "run_times": {"this_property": ["r²SCAN single point with electric field gradients (20 atoms, 700 k-points): 2.5 min on 16 vCPUs (Intel Xeon).", "r²SCAN single point with electric field gradients on a coarser k-mesh as a check (20 atoms, 324 k-points): 33 s on 16 vCPUs (Intel Xeon).", "r²SCAN single point (20 atoms, 324 k-points): 83 s on 16 vCPUs (Intel Xeon).", "Together these used 71 vCPU-minutes."]}}